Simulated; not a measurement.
{"formula": "Zr6ON2", "space_group": "Pnnm", "property": "surface energy and work function", "of": {"face": "(0 0 1)", "termination": "half a plane of Zr2O, with Zr2N at 1.66 Å beneath it as cut"}, "method": {"name": "r²SCAN on a slab", "program": "dft", "known_error": "In our r²SCAN tests, work functions were 0.2 eV too low on average and up to 0.7 (37 faces of 16 crystals), and five elements' mean surface energies within 21% of measurement; compounds' are untested."}, "notes": ["The surface stress is rough: in our test on one face of a metal, it went from 0.8 to 1.9 N/m with the mesh and the thickness.", "The cut leaves half of one plane on each side, and a face that ends in a whole plane can have very different values.", "The cut breaks 44.2 Zr–Zr (3.12 to 3.35 Å), 6.8 Zr–N (2.25 Å) and 6.8 Zr–O (2.32 Å) bonds per nm², for the two new faces together.", "The slab is bare and stoichiometric. A learned potential (PET-OMat) chose its cut and starting positions, from which r²SCAN relaxed it. A reconstruction may have been missed, and no other thickness was tried."], "values": {"surface_energy_J_per_m2": 2.04, "work_function_eV": 3.04, "tensile_surface_stress_averaged_over_directions_N_per_m": 1.2, "outer_atoms_move_out_from_slab_middle_A": {"Zr": -0.17, "O": -0.09}}, "structure": {"cell": {"a": 5.198, "b": 5.662, "c": 9.851}, "sites": [["Zr", "4g", 0.2396, 0.3345, 0], ["Zr", "8h", 0.2515, 0.8352, 0.17], ["O", "2a", 0, 0, 0], ["N", "4f", 0, 0.5, 0.1643]], "relaxed_in": "r²SCAN", "starting_structure": "a calculated one from the Alexandria database", "slab": {"atoms": 72, "thickness_A": 19.7, "surface_cell": {"a": 7.69, "b": 7.69, "gamma": 85.1}}}, "ground_state": {"method": "r²SCAN", "program": "dft", "energy_above_hull_meV_per_atom": 35, "magnetic_order": "none"}, "notes_on_the_results": {"notes": ["Another cut of this face gives 1.94 J/m², as the mean of its two sides."]}, "run_times": {"this_property": ["The learned potential PET-OMat, first guess at the structure, which DFT may not use (18 atoms): 13 s on 4 vCPUs (AMD EPYC).", "The learned potential PET-OMat, screening and relaxations of candidate slabs, 4 runs (at most 112 atoms): from 58 s (1 face) to 8.4 min (15 faces) on 16 vCPUs, summing to 12 min.", "r²SCAN relaxation in a fixed cell, 3 runs (cell with vacuum): from 61 s (36 atoms, 49 k-points, 5 steps) to 1.8 min (72 atoms, 25 k-points, 6 steps) on 16 vCPUs (AMD EPYC), summing to 4.5 min.", "r²SCAN relaxation in a fixed cell (36 atoms, 28 k-points, cell with vacuum, 6 steps): 5.0 min on 4 vCPUs (Intel Xeon Platinum 8124M).", "r²SCAN single point, 3 runs (cell with vacuum): from 88 s (72 atoms, 40 k-points) to 2.7 min (72 atoms, 64 k-points) on 16 vCPUs (AMD EPYC), summing to 5.8 min.", "r²SCAN single point, 5 runs: from 51 s (18 atoms, 770 k-points) to 2.8 min (36 atoms, 448 k-points) on 4 vCPUs, summing to 9.7 min.", "Together these used 7.0 vCPU-hours.", "These runs were for 4 cuts of its faces together."]}}